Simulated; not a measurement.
{"formula": "NaSr3UO6", "space_group": "R-3c", "property": "electric field gradients and quadrupole couplings", "method": {"name": "r²SCAN+U (U = 1 eV on uranium)", "program": "dft", "known_error": "In our tests on 74 crystals, none a known magnet or with a U, 83 quadrupole couplings lay typically 10% from the measured ones, but small ones can be far off, and in four salts with nearly degenerate d orbitals Fe's Mössbauer splittings were mostly 1.6 to 3 times too large."}, "notes": ["The gradients are for atoms at rest. Vzz is the tensor's principal value of largest size. A coupling is the size of eQVzz/h, for the isotope's tabulated quadrupole moment Q (Stone, IAEA, INDC(NDS)-0833, 2021).", "Spin–orbit coupling is left out, which can move the gradients at and beside U. In our tests it moved some heavy elements' by next to nothing, and Bi's in Bi₂Se₃ by over half.", "The gradients are those of the magnetic state, whose order, uneven filling of the orbitals or slight distortion can give a site a gradient or an asymmetry that the structure's symmetry forbids. Where it makes a site's atoms differ, the largest is given. An NQR line leaves out the hyperfine field of that order, which would split it.", "The remaining notes are on the crystal's structure and ground state.", "The ground state's moments on uranium are the spins alone, without the orbital moments that spin–orbit coupling brings. The real moments on uranium, and their order, may be quite different, or they may vanish.", "In our tests on UO₂, CeO₂ and CeF₃, the gap in r²SCAN+U was about 1 to 3 eV too narrow (against the measured gaps in Chen and Kaltsoyannis, J. Phys. Chem. C 126, 11426, 2022; Lukens et al., Chemical Science, 2023; and Itoh et al., Journal of Luminescence, 2009).", "With spin–orbit coupling a gap in r²SCAN+U is usually too narrow, so it needn't be nearer the real one than the gap without.", "r²SCAN+U can choose the wrong magnetic order, or give one to a crystal that really has none."], "caution": "Some of these results are doubtful; see the notes after them.", "structure": {"cell": {"a": 10.142, "c": 11.822}, "sites": [["Na", "6a", 0, 0, 0.25], ["Sr", "18e", 0.3433, 0, 0.25], ["U", "6b", 0, 0, 0], ["O", "36f", 0.0343, 0.1897, 0.3969]], "relaxed_in": "r²SCAN+U (U = 1 eV on uranium)", "starting_structure": "a guess, made by putting other elements into another crystal's structure, and relaxing or resizing it with learned potentials"}, "values": {"sites": {"Na": {"Vzz_1e21_V_per_m2": -0.59, "asymmetry": 0.0, "Vzz_axis": "along c", "isotope": "23Na", "quadrupole_coupling_size_MHz": 1.48, "highest_NQR_line_MHz": 0.742}, "Sr": {"Vzz_1e21_V_per_m2": 3.53, "asymmetry": 0.92, "isotope": "87Sr", "quadrupole_coupling_size_MHz": 26.0, "highest_NQR_line_MHz": 4.02}, "U": {"Vzz_1e21_V_per_m2": null}, "O": {"Vzz_1e21_V_per_m2": -1.42, "asymmetry": 0.41, "isotope": "17O", "quadrupole_coupling_size_MHz": 0.88, "highest_NQR_line_MHz": 0.256}}}, "ground_state": {"method": "r²SCAN+U", "program": "dft", "energy_above_hull_meV_per_atom": 0, "magnetic_order": "ferromagnetic", "kind_of_order_is_decided_in_this_method": false}, "notes_on_the_results": {"notes": ["In 10²¹ V/m², Vzz comes out as +18.2 (asymmetry 0.00) at U. That isn't given as a value, since the f shell may be partly filled, and this calculation can't be relied on for which of its orbitals are filled.", "Where the asymmetry is near 1, Vzz's sign and axis say little.", "The remaining notes are on the crystal's structure and ground state.", "The magnetic order is undecided, since the lowest states are too close to rank with confidence.", "The gap depends on the order: in r²SCAN+U and on the same k-points, another state, with opposed spins and no net moment, has a gap that is 0.11 eV wider.", "The electrons with a U may settle in several states, and this is the lowest that a search found in this cell."]}, "run_times": {"this_property": ["r²SCAN+U single point with electric field gradients (22 atoms, 112 k-points, spin-polarised): 37 s on 16 vCPUs (Intel Xeon)."]}}